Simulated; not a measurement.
{"formula": "SbBO3", "space_group": "P2_1/c", "property": "relaxed structure and formation energy", "method": {"name": "r²SCAN+rVV10", "program": "dft", "known_error": "On layered crystals in our tests, it missed measured formation enthalpies by 0.08 eV per atom and volumes by 1.9% on average. Its competing phases and elements may have used any of our builds. Put on one zero, their energies agreed within 0.13 meV per atom in nine of ten, but about one magnetic run in fifty ended in another state."}, "notes": ["A learned potential took the relaxation's first steps, and DFT finished it. No distortion of lower symmetry was looked for, except any that an order of spins or orbitals brings, so the crystal may be unstable against one.", "The values with spin–orbit coupling rest on a further run, with no atom moved. All the others leave it out.", "The hull is built from a list of measured and predicted phases of these elements, in the same method. Most of those were relaxed by a learned potential and then loosely by DFT, which in a few left the potential's cell as it was.", "A label such as O1 counts that element's sites, in the structure's order.", "The formation energy is relative to rhombohedral Sb, α-rhombohedral B and O₂ molecules.", "The gap in r²SCAN+rVV10 is typically 20 to 30% too narrow, by our tests."], "structure": {"cell": {"a": 6.509, "b": 4.956, "c": 8.445, "beta": 107}, "sites": [["Sb", "4e", 0.2417, 0.2051, 0.1184], ["B", "4e", 0.2851, 0.7402, 0.3733], ["O", "4e", 0.1686, 0.6219, 0.4674], ["O", "4e", 0.2256, 0.5028, 0.8173], ["O", "4e", 0.4466, 0.6004, 0.3364]], "relaxed_in": "r²SCAN+rVV10", "before_relaxation": {"source": "a guess, made by putting other elements into another crystal's structure, and relaxing or resizing it with learned potentials", "space_group": "P2_1/c", "cell": {"a": 6.598, "b": 5.08, "c": 8.396, "beta": 106.86}, "sites": [["Sb", "4e", 0.2457, 0.1957, 0.1213], ["B", "4e", 0.2877, 0.737, 0.3739], ["O", "4e", 0.1719, 0.6202, 0.4674], ["O", "4e", 0.2309, 0.5108, 0.8203], ["O", "4e", 0.4459, 0.6008, 0.3351]]}}, "values": {"formation_energy_eV_per_atom": -1.997, "energy_above_hull_meV_per_atom": 34, "cohesive_energy_eV_per_atom": 5.53, "band_gap_eV": 3.56, "gap_is_direct": true, "least_direct_gap_eV": 3.56, "density_g_per_cm3": 4.6, "volume_Å3_per_atom": 13.03, "magnetic_order": "none", "formation_energy_with_spin_orbit_eV_per_atom": -1.989, "band_gap_with_spin_orbit_eV": 3.54, "least_direct_gap_with_spin_orbit_eV": 3.54, "dimensions_of_bonding": 3, "is_polar": false, "nearest_neighbours_Å": {"B–O": 1.37, "Sb–O": 2.0}, "neighbours": {"Sb": "5 O (3 at 2.00 to 2.03 and 2 at 2.59 to 2.75 Å) [SbO₃ trigonal pyramid; 1 more O at 2.92 Å]", "B": "3 O (2 at 1.37 and 1 at 1.38 Å)", "O1": "1 B at 1.38 Å and 2 Sb at 2.03 and 2.59 Å", "O2": "1 B at 1.37 Å and 1 Sb at 2.00 Å (B–O–Sb 133°)", "O3": "1 B at 1.37 Å and 2 Sb at 2.02 and 2.75 Å"}, "shortest_distances_of_other_pairs_Å": {"Sb–B": 3.07, "Sb–Sb": 3.79}, "lowest_mixture_of_other_formulas": [{"formula": "SbB3O6", "space_group": "C2", "share_of_atoms": 0.667, "formation_energy_eV_per_atom": -2.322, "structure_is_by_analogy": true}, {"formula": "Sb2O3", "space_group": "Pccn", "share_of_atoms": 0.333, "formation_energy_eV_per_atom": -1.449, "structure_is_from": "the Materials Project"}], "energy_above_that_mixture_meV_per_atom": 34}, "notes_on_the_results": {"notes": ["Through its 5 O, Sb shares an edge with 1 Sb, and corners with 2 Sb (Sb–O–Sb 125°) and 5 B. Through its 3 O, B shares corners with 5 Sb.", "The strongest bonds, judged by their lengths, form a three-dimensional network, which would be layers without the Sb–O bonds of 2.59 Å or more.", "The Sb₂O₃ in the mixture lies 4 meV per atom below its usual form, which is in space group Fd-3m (COD 9007609).", "Learned potentials relaxed some other structures of this formula and put them higher, and DFT didn't calculate them, so one may still be lower. The nearest are in space groups P-1 and C2/c, and are estimated to lie about 55 and 60 meV per atom higher.", "The relaxed crystal is itself among the listed phases, one built by analogy with a form of BiBO₃.", "No moments survive from a start with parallel spins.", "The band gap is direct, at the zone-boundary point k = (0.5, 0, 0). Here k is in the reciprocal axes of the conventional cell."]}, "run_times": {"relaxation_and_ground_state": ["The learned potential PET-MAD, first guess at the structure, which DFT may not use (20 atoms): 16 s on 4 vCPUs (AMD EPYC).", "r²SCAN+rVV10 single point (20 atoms, 36 k-points, spin-polarised): 7 s on 16 vCPUs (AMD EPYC).", "r²SCAN+rVV10 single point (20 atoms, 24 k-points): 8 s on 4 vCPUs (AMD EPYC).", "r²SCAN+rVV10 relaxation, 2 runs (20 atoms): 11 s (150 k-points, 2 steps) and 18 s (36 k-points, 11 steps) on 16 vCPUs (AMD EPYC).", "r²SCAN+rVV10 single point with band energies, 3 runs (20 atoms, 36 k-points): from 7 s (bands at 17 k-points) to 11 s (bands at 102 k-points) on 16 vCPUs (AMD EPYC), summing to 25 s.", "r²SCAN+rVV10+SOC single point with band energies (20 atoms, 24 k-points, bands at 13 k-points): 10 s on 16 vCPUs (AMD EPYC).", "Together these used 21 vCPU-minutes."]}}